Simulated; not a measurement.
{"material": "amorphous Ge₆Se₆₀Te₃₄", "nominal_atomic_percent": {"Ge": 6.0, "Se": 60.0, "Te": 34.0}, "how_its_cells_were_made": "A learned potential (a NEP) cooled 6 melts of about 100 atoms (starting temperature 1200 K) at 0.7 K/ps, under 0.3 GPa, and another, PET-MAD, annealed them. VASP, in r²SCAN+rVV10 without spin, then relaxed each glass's atoms and volume at 0 K. The melts were cooled under a load, which was chosen to bring six trial glasses near their measured densities. So fast a quench leaves more disorder than a real glass has, and the composition may really crystallise or unmix.", "cells": 6, "density": {"method": "The volume that VASP's r²SCAN+rVV10 gave after the learned potential's quench.", "known_error": "It was about 4% under the measured density in 32 chalcogenide glasses and films.", "g_per_cm3": 4.82}, "thermal_conductivity": {"method": "Calculated by the harmonic theory of Allen and Feldman, in r²SCAN+rVV10 without spin, by our plane-wave PAW DFT code. That relaxed each cell's atoms again at its volume, to 0.003 eV/Å, and found its force constants by perturbation theory, at 300 eV and Γ. They were interpolated to 4×4×4 wavevectors, with the long-ranged forces of the Born charges. Those forces are left out in cells 2, 3 and 4, where the filled and empty levels at that k-point, which may be a defect's, lie within 0.5 eV, and the levels there are smeared by 0.05 eV. A mode's diffusivity sums its couplings to the others by the heat flux, and we gave that sum's delta function a Gaussian's standard deviation of 0.3 to 0.31 meV, which is four spacings of the lower half of the modes. The modes have Bose–Einstein statistics, and the structure is frozen at every temperature. Anharmonicity, the long free paths of sound waves, any electrons' heat and a film's interfaces are left out.", "known_error": "It usually reads low, and it failed its check on changes. For about 35 chalcogenide glasses and films at room temperature, it gave a median of about 0.75 of the measured value, and 0.6 to 1.15 for eight in ten. Most bulk selenides read about 0.7, as did Ge₂Sb₂Te₅, the best-measured film, while one laboratory's films and two Te-rich glasses mostly read high. It followed the changes among bulk Ge–Ga–Se glasses, but among like tellurides it did worse than assuming none. Other temperatures are unchecked, and many such glasses soften or crystallise below 600 K.", "numerical_tests": "In tests on about ten chalcogenide cells, another k-point moved the value at 300 K by up to 4%, and the recommended 500 eV by about 1% at most. Leaving out the Born charges' forces lowered it by 2 to 6%. VASP's force constants, with our own sum, gave 7% more in one cell. Twice the atoms moved GeSe₂'s by −1 ± 3%.", "cautions": ["Some of these results are doubtful; see the notes after them."], "at_300_k_w_per_m_k": 0.132, "its_standard_error_over_the_cells": 0.003, "by_cell_at_300_k_w_per_m_k": {"1": 0.126, "2": 0.128, "3": 0.132, "4": 0.147, "5": 0.123, "6": 0.134}, "thermal_diffusivity_at_300_k_mm2_per_s": 0.108, "by_temperature_w_per_m_k": {"100 K": 0.124, "150 K": 0.129, "200 K": 0.13, "250 K": 0.131, "300 K": 0.132, "400 K": 0.132, "500 K": 0.132, "600 K": 0.133}, "notes_on_the_results": {"cautions": ["In cells 1, 4 and 5, some interpolated modes away from Γ are imaginary, and are left out."]}}, "minimum_thermal_conductivity": {"method": "Cahill and Pohl's formula, for comparison, with the speeds of sound from Voigt's averages of VASP's r²SCAN+rVV10 elastic constants. For those a learned potential proposed how the ions follow a strain.", "known_error": "It reads high. For about 35 chalcogenides, the value at 300 K was a median 1.3 times the measured one, and 1.1 to 2.1 for eight in ten. Such cells' Young's moduli average about 14% under the measured ones, so the speeds are probably a little low.", "longitudinal_and_transverse_speeds_km_per_s": [2.0, 1.07], "at_300_k_w_per_m_k": 0.22, "at_high_temperature_w_per_m_k": 0.22}, "thermodynamics": {"method": "Our harmonic sums over the same r²SCAN+rVV10 modes of our DFT code, at constant volume.", "known_error": "They weren't checked against measurements. They leave out anharmonicity, expansion, the glass transition and the configurational entropy.", "heat_capacity_j_per_g_k": {"100 K": 0.201, "150 K": 0.229, "200 K": 0.242, "250 K": 0.249, "300 K": 0.253, "400 K": 0.257, "500 K": 0.258, "600 K": 0.26}, "vibrational_entropy_at_300_k_j_per_k_and_mole_of_atoms": 46.5, "zero_point_energy_mev_per_atom": 21.8}, "vibrations": {"method": "Our sums over the same harmonic r²SCAN+rVV10 modes and Allen–Feldman diffusivities of our DFT code, with the cells pooled. A participation ratio is 1 where all atoms share a mode's energy equally.", "known_error": "They weren't checked against measurements. In four cells of various glasses, VASP's wavenumbers agreed within about 5 cm⁻¹ (root mean square). So small a cell describes the lowest band poorly, and overstates a localised mode's participation ratio.", "columns": ["per cent of the modes", "their mean diffusivity in mm²/s", "per cent of the conductivity at 300 K", "their mean participation ratio at Γ", "per cent of the infrared intensity at Γ, by the Born charges of cells 1, 5 and 6"], "by_wavenumber_per_cm": {"0 to 20": [4.1, 0.412, 16.3, 0.42, 0.4], "20 to 40": [12.1, 0.249, 28.8, 0.49, 2.4], "40 to 60": [13.6, 0.172, 22.3, 0.46, 5.3], "60 to 80": [12.6, 0.125, 14.9, 0.42, 7.0], "80 to 100": [11.3, 0.086, 9.1, 0.37, 8.3], "100 to 120": [8.0, 0.055, 4.1, 0.26, 8.8], "120 to 140": [4.7, 0.031, 1.3, 0.14, 9.3], "140 to 160": [3.1, 0.02, 0.6, 0.07, 8.8], "160 to 180": [4.1, 0.017, 0.6, 0.08, 9.5], "180 to 200": [6.0, 0.014, 0.8, 0.08, 7.5], "200 to 220": [5.7, 0.01, 0.5, 0.07, 6.1], "220 to 240": [5.0, 0.006, 0.3, 0.05, 5.5], "240 to 260": [4.2, 0.004, 0.2, 0.05, 6.2], "260 to 280": [3.2, 0.005, 0.1, 0.05, 6.9], "280 to 300": [1.7, 0.004, 0.1, 0.05, 5.7], "300 to 320": [0.7, 0.001, 0.0, 0.05, 2.3]}}, "dielectric_response": {"method": "Perturbation theory in r²SCAN+rVV10 by our DFT code, on one shifted k-point, with the ions' part from the harmonic modes at Γ. One soft mode can dominate that part in a cell, so these are medians over cells 1, 5 and 6.", "known_error": "These weren't checked against measurements, and defect levels in a quenched cell's gap can inflate them. In 99 chalcogenide cells the electronic constant was a median 6% above that of a method in VASP, and the static one 9%. In cells 1, 5 and 6, the program warned that the k-points may be too few for this response.", "electronic_dielectric_constant": 10.4, "static_dielectric_constant": 17.9, "mean_born_charges_e": {"Ge": 2.58, "Se": -0.78, "Te": 0.92}}, "run_times": ["r²SCAN+rVV10 relaxation, perturbation theory with a field and Allen–Feldman sums in our DFT code, 3 runs (100 atoms): 2,959 to 3,634 s each on 16 vCPUs (AMD EPYC).", "r²SCAN+rVV10 relaxation, perturbation theory and Allen–Feldman sums in our DFT code, 3 runs (100 atoms): 2,531 to 2,914 s each on 16 vCPUs (AMD EPYC)."]}